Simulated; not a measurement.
{"series": "Responses to fields and strains: ZrO2 with n Ce on cation sites, in a cell of 32 formula units, as a (111) film at 0% strain", "what_changes": "the number n", "about": "These values are gathered from the members' own records, and the series may have further members that aren't given here. A pair of members is compared in the methods that have both. The methods disagree on it if two put it in opposite orders, each by more than any stated margin, and it's otherwise too close to tell if one is within that margin. Signs are counted likewise. A percentage is null where the mean size is within the margin. Agreement between methods doesn't show that they're right.", "quantities": [{"quantity": "the polar phase's static permittivity normal to the film", "methods_and_checks": ["DFT, for one domain at 0 K, from structures that the learned potential PET-MAD proposed. Each functional has its own relaxations. Against measurements, the static permittivity of stress-free cells in r²SCAN+rVV10 had errors of −31 to +145% (8 values) in HfO2 and its alloys and −11 to +27% (6 values) in ZrO2 and its alloys."], "members": [{"member": "n = 0 (Zr32O64)", "r²SCAN+rVV10": 25.1, "r²SCAN": 25.9, "PBEsol": 26.4, "LDA": 24.6}, {"member": "n = 2 (Zr30Ce2O64)", "r²SCAN+rVV10": 26.5, "r²SCAN": 27.5, "PBEsol": 28.0, "LDA": 26.1}, {"member": "n = 4 (Zr28Ce4O64)", "r²SCAN+rVV10": 27.9, "r²SCAN": 28.8, "PBEsol": 29.4, "LDA": 27.6}], "agreement": {"margin": 0.3, "all methods": {"on_each_member's_sign": {"agree": 3, "disagree": 0}, "on_each_pair's_order": {"agree": 3, "disagree": 0}}, "r²SCAN against r²SCAN+rVV10": {"on_each_member's_sign": {"agree": 3, "disagree": 0}, "on_each_pair's_order": {"agree": 3, "disagree": 0}, "mean_difference": 0.9, "mean_absolute_difference_as_percent_of_the_mean_size": 3.4, "mean_absolute_difference_in_changes_between_members_as_percent_of_their_mean_size": 7.1}, "PBEsol against r²SCAN+rVV10": {"on_each_member's_sign": {"agree": 3, "disagree": 0}, "on_each_pair's_order": {"agree": 3, "disagree": 0}, "mean_difference": 1.43, "mean_absolute_difference_as_percent_of_the_mean_size": 5.4, "mean_absolute_difference_in_changes_between_members_as_percent_of_their_mean_size": 7.1}, "LDA against r²SCAN+rVV10": {"on_each_member's_sign": {"agree": 3, "disagree": 0}, "on_each_pair's_order": {"agree": 3, "disagree": 0}, "mean_difference": -0.4, "mean_absolute_difference_as_percent_of_the_mean_size": 1.5, "mean_absolute_difference_in_changes_between_members_as_percent_of_their_mean_size": 7.1}}}, {"quantity": "the polar phase's e33, in C/m²", "methods_and_checks": ["DFT, for one domain at 0 K, from structures that the learned potential PET-MAD proposed. Each functional has its own relaxations. Signs are for an axis along the polarisation, as counted from the fluorite structure. This quantity wasn't checked against measurements in HfO2 or ZrO2."], "members": [{"member": "n = 0 (Zr32O64)", "r²SCAN+rVV10": -1.67, "r²SCAN": -1.49, "PBEsol": -1.57, "LDA": -1.78}, {"member": "n = 2 (Zr30Ce2O64)", "r²SCAN+rVV10": -1.72, "r²SCAN": -1.52, "PBEsol": -1.61, "LDA": -1.84}, {"member": "n = 4 (Zr28Ce4O64)", "r²SCAN+rVV10": -1.75, "r²SCAN": -1.51, "PBEsol": -1.58, "LDA": -1.79}], "agreement": {"margin": 0.015, "all methods": {"on_each_member's_sign": {"agree": 3, "disagree": 0}, "on_each_pair's_order": {"agree": 1, "disagree": 1, "too_close_to_tell": 1}}, "r²SCAN against r²SCAN+rVV10": {"on_each_member's_sign": {"agree": 3, "disagree": 0}, "on_each_pair's_order": {"agree": 2, "disagree": 0, "too_close_to_tell": 1}, "mean_difference": 0.207, "mean_absolute_difference_as_percent_of_the_mean_size": 12.1, "mean_absolute_difference_in_changes_between_members_as_percent_of_their_mean_size": 75.0}, "PBEsol against r²SCAN+rVV10": {"on_each_member's_sign": {"agree": 3, "disagree": 0}, "on_each_pair's_order": {"agree": 1, "disagree": 1, "too_close_to_tell": 1}, "mean_difference": 0.127, "mean_absolute_difference_as_percent_of_the_mean_size": 7.4, "mean_absolute_difference_in_changes_between_members_as_percent_of_their_mean_size": 87.5}, "LDA against r²SCAN+rVV10": {"on_each_member's_sign": {"agree": 3, "disagree": 0}, "on_each_pair's_order": {"agree": 1, "disagree": 1, "too_close_to_tell": 1}, "mean_difference": -0.09, "mean_absolute_difference_as_percent_of_the_mean_size": 5.3, "mean_absolute_difference_in_changes_between_members_as_percent_of_their_mean_size": 100.0}}}, {"quantity": "the polar phase's d33 with its plane clamped, in pm/V", "methods_and_checks": ["DFT, for one domain at 0 K, from structures that the learned potential PET-MAD proposed. Each functional has its own relaxations. Signs are for an axis along the polarisation, as counted from the fluorite structure. This quantity wasn't checked against measurements in HfO2 or ZrO2."], "members": [{"member": "n = 0 (Zr32O64)", "r²SCAN+rVV10": -2.36, "r²SCAN": -2.54, "PBEsol": -2.19, "LDA": -1.89}, {"member": "n = 2 (Zr30Ce2O64)", "r²SCAN+rVV10": -2.9, "r²SCAN": -3.14, "PBEsol": -2.68, "LDA": -2.28}, {"member": "n = 4 (Zr28Ce4O64)", "r²SCAN+rVV10": -2.63, "r²SCAN": -2.92, "PBEsol": -2.28, "LDA": -1.75}], "agreement": {"margin": 0.05, "all methods": {"on_each_member's_sign": {"agree": 3, "disagree": 0}, "on_each_pair's_order": {"agree": 2, "disagree": 1}}, "r²SCAN against r²SCAN+rVV10": {"on_each_member's_sign": {"agree": 3, "disagree": 0}, "on_each_pair's_order": {"agree": 3, "disagree": 0}, "mean_difference": -0.237, "mean_absolute_difference_as_percent_of_the_mean_size": 9.0, "mean_absolute_difference_in_changes_between_members_as_percent_of_their_mean_size": 20.4}, "PBEsol against r²SCAN+rVV10": {"on_each_member's_sign": {"agree": 3, "disagree": 0}, "on_each_pair's_order": {"agree": 3, "disagree": 0}, "mean_difference": 0.247, "mean_absolute_difference_as_percent_of_the_mean_size": 9.4, "mean_absolute_difference_in_changes_between_members_as_percent_of_their_mean_size": 33.3}, "LDA against r²SCAN+rVV10": {"on_each_member's_sign": {"agree": 3, "disagree": 0}, "on_each_pair's_order": {"agree": 2, "disagree": 1}, "mean_difference": 0.657, "mean_absolute_difference_as_percent_of_the_mean_size": 25.0, "mean_absolute_difference_in_changes_between_members_as_percent_of_their_mean_size": 75.9}}}, {"quantity": "the tetragonal phase's static permittivity normal to the film, with its fourfold axis at about 55° to the film's normal", "methods_and_checks": ["DFT, for one domain at 0 K, from structures that the learned potential PET-MAD proposed. Each functional has its own relaxations. Against measurements, the static permittivity of stress-free cells in r²SCAN+rVV10 had errors of −31 to +145% (8 values) in HfO2 and its alloys and −11 to +27% (6 values) in ZrO2 and its alloys."], "members": [{"member": "n = 0 (Zr32O64)", "r²SCAN+rVV10": 50.9, "r²SCAN": 59.2, "PBEsol": 53.3, "LDA": 40.9}, {"member": "n = 2 (Zr30Ce2O64)", "r²SCAN+rVV10": 48.3, "r²SCAN": 56.0, "PBEsol": 50.1, "LDA": 39.2}, {"member": "n = 4 (Zr28Ce4O64)", "r²SCAN+rVV10": 47.0, "r²SCAN": 54.8, "PBEsol": 48.4, "LDA": 38.1}], "agreement": {"margin": 0.4, "all methods": {"on_each_member's_sign": {"agree": 3, "disagree": 0}, "on_each_pair's_order": {"agree": 3, "disagree": 0}}, "r²SCAN against r²SCAN+rVV10": {"on_each_member's_sign": {"agree": 3, "disagree": 0}, "on_each_pair's_order": {"agree": 3, "disagree": 0}, "mean_difference": 7.93, "mean_absolute_difference_as_percent_of_the_mean_size": 16.3, "mean_absolute_difference_in_changes_between_members_as_percent_of_their_mean_size": 15.4}, "PBEsol against r²SCAN+rVV10": {"on_each_member's_sign": {"agree": 3, "disagree": 0}, "on_each_pair's_order": {"agree": 3, "disagree": 0}, "mean_difference": 1.87, "mean_absolute_difference_as_percent_of_the_mean_size": 3.8, "mean_absolute_difference_in_changes_between_members_as_percent_of_their_mean_size": 25.6}, "LDA against r²SCAN+rVV10": {"on_each_member's_sign": {"agree": 3, "disagree": 0}, "on_each_pair's_order": {"agree": 3, "disagree": 0}, "mean_difference": -9.33, "mean_absolute_difference_as_percent_of_the_mean_size": 19.2, "mean_absolute_difference_in_changes_between_members_as_percent_of_their_mean_size": 28.2}}}]}